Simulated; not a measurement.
{"property": "core-level binding energies and their shifts (XPS)", "surface": "bare Co(0001)", "species": "HfBr4 (hafnium tetrabromide), adsorbed whole. Its Hf is bonded to 3 Co of the surface; 2 of its Br are each bonded to 1 Co of the surface; 2 of its Br are each bonded to 3 Co of the surface.", "structure_from": "r²SCAN+rVV10 in our DFT code relaxed it, after a search with a learned potential. It's the lowest structure found in which the adsorbate stays whole, and its reactions, which may lead lower, weren't searched for. In that functional it lies at -2.90 eV from the clean slab and the free adsorbate.", "series": ["Core levels after adsorption of compounds of Hf on bare Co(0001), changing the ligands", "Core levels after adsorption of the compounds MBr4 on bare Co(0001), changing the central atom M", "Core levels after adsorption of HfBr4 on the close-packed faces of bare metals, changing the metal", "Core levels after adsorption of HfBr4 on the metals, nitrides and oxides that meet in selective deposition, changing the surface"], "slab": "The slab was cut from the bulk crystal, with 4 atomic layers. The lowest 2 are held at the bulk's places. Here its cell has 64 Co, Hf and 4 Br in all, on 0.84 nm², which makes 1.19 of the added species per nm².", "definition": "A binding energy is the energy that takes one electron out of that atom's core shell, with the other electrons relaxed and the nuclei held, as in the main line of an X-ray photoelectron spectrum (XPS). It counts from the Fermi level. For a shift from a gas, the clean face's work function is added. A shift is this line less the other, so that a positive one is a higher binding energy. Its initial-state part is the change in the depth of the shell's Kohn–Sham level without a hole, and its final-state part is the rest, which is negative where the hole is better screened. Satellites, multiplets and vibrations are left out.", "method": "Plane-wave PAW DFT in VASP 6.6.1, in r²SCAN, RPBE and PBEsol, all on that one structure, with a cutoff of 450 eV, real-space projectors, Gaussian smearing of 0.15 eV, a shifted 3×3 mesh, and the Coulomb kernel cut off across the vacuum. The PAW files are Co, Hf_sv_GW and Br_GW. Each energy is the difference of two self-consistent total energies, with and without the hole (ΔSCF). The hole is spherical and has no spin, and the rest of the core is frozen. The runs are spin-polarised, with a free moment. The electron goes to the Fermi level. Our own classical correction, for a charge and its mirror image with the calculated dipole, takes out the repulsion of the hole's periodic images. Charges are Bader's, from critic2, and count the hole's own. They're only a rough guide to a shift, since a hole makes its atom's basin swell, and the border between two atoms of one element moves easily. So a species' gain of Bader electrons overstates what the hole draws from the slab, most of all where its atom is bonded to the surface. A bond here is a distance within about 0.4 Å of the sum of two covalent radii.", "scale": "The calculation gives only differences, so each functional is made to match one measured line of each element, which no shift depends on: Hf 4f7/2 at 14.2 eV from the Fermi level in hafnium (as given by the X-Ray Data Booklet); Br 3d5/2 at 77.36 eV in HBr gas (as given by Beach, 1985); Co 2p3/2 at 778.06 eV from the Fermi level in CoTe₂ (as given by Shelke et al., 2025).", "known_errors": "Our lab check was on faces of metals, clean and with atoms or small molecules. r²SCAN missed 19 measured shifts of the substrate's own top atoms by 0.07 eV on average, or 20% of their mean size (RPBE by 0.06 eV and PBEsol by 0.06 eV), and by 0.1 at most, and had the right sign in 15 of the 15 of 0.2 eV or more. It missed 34 binding energies by 0.20 eV on average, or 0.05% (RPBE by 0.26 eV and PBEsol by 0.27 eV), and by 0.7 at most. In a change of those from one species or surface to another it missed by 0.29 eV, or 23% of the changes' mean size. That met our own marks. It had no case like this one, with such a species on this sort of substrate, so these values' errors may be larger. A transition metal's own line in a compound is less sure: r²SCAN missed 6 measured shifts of Ti, Cr, Fe and Co between gases by 0.45 eV on average, or 18% (HSE06 by 0.30 eV). The scale of Hf and Co is set in a metallic crystal, and carries over to other materials less well. On such scales r²SCAN's binding energies of gases were off from measurements by -0.1 to +0.1 eV for Sn, -1.2 to -0.3 eV for Ti, -1.1 to -0.3 eV for Cr, +0.3 to +0.4 eV for Fe and +0.2 to +0.9 eV for Co (at most 0.3%), and no other element was tested. A distance between such a line and another element's has that error too, and shifts between like compounds should be surer. On the molecules by which we chose the PAW files, r²SCAN's shifts differed on average from those of all-electron PySCF, whose whole core relaxes, by 0.04 eV for Hf (2%; 3 molecules; 0.25 eV in the final-state part alone), 0.08 eV for Br (3%; 4 molecules; 0.01 eV in the final-state part alone) and 0.04 eV for Co (5%; 2 molecules; 0.17 eV in the final-state part alone). In tests on Al, Cu or Ru, a line moved by 0.02 eV on average and 0.07 at most with the holes twice as far apart, at the same coverage (6 holes, in PBEsol); by 0.01 eV on average and 0.02 at most with a finer k-mesh (6 holes, in PBEsol); by 0.04 eV on average and 0.14 at most with a cutoff of 600 eV and exact projectors (6 holes, in r²SCAN). At the top of a tall species the holes' distance moved one by 0.11 eV. No thicker slab of a metal was tested. No shift of a surface species from a free molecule was checked against measurements, and such a one also has the error of the face's vacuum level. The lines are for this coverage, and include the field of the species in the other cells. In three PBEsol tests outside metals, a quarter of the coverage moved a line by 0.14 to 0.37 eV, or 14 to 27% of the species' change to the vacuum level. A line also depends on its structure: bonds 0.02 Å shorter moved one molecule's Hf 4f by 0.22 eV.", "substrate": {"about": "Its own lines are of a hole in a supercell of 36 atoms of the bulk crystal, at the slab's calculated lattice. The scales' crystals have lattices of their own, so even a pure metal's line can differ a little from the one that sets its scale.", "binding_energy_eV": {"Co 2p3/2": {"r²SCAN": 778.42, "RPBE": 778.29, "PBEsol": 778.35}}, "clean_face's_work_function_eV": {"r²SCAN": 5.01, "RPBE": 4.78, "PBEsol": 5.1}, "work_function_with_the_species_in_r²SCAN_eV": 4.59}, "lines": [{"line": "Hf 4f7/2", "atom": "Hf1", "which_is": "Hf in HfBr4, bonded to 4 Br, and to 3 Co of the surface", "atoms_like_it_with_itself": 1, "bond_lengths_ang": {"Br": [2.62, 2.62, 2.68, 2.74], "surface Co": [2.29, 3.14, 3.15]}, "height_over_the_clean_face's_outermost_heavy_atom_ang": 2.1, "doubt": "The atom has a moment, so its measured line is split by the hole's spin, and this is only about the mean of those parts.", "binding_energy_eV": {"r²SCAN": 15.63, "RPBE": 15.49, "PBEsol": 15.42}, "shifts": [{"from": "free HfBr4's Hf bonded to 4 Br", "eV": {"r²SCAN": -3.23, "RPBE": -3.21, "PBEsol": -2.97}, "initial-state_part_in_r²SCAN_eV": -0.48, "final-state_part_in_r²SCAN_eV": -2.75}], "in_r²SCAN": {"bader_charge_without_and_with_the_hole_e": [1.84, 1.48], "species'_gain_of_bader_electrons_with_the_hole": 1.17, "moment_without_and_with_the_hole_muB": [-0.48, -0.79], "correction_for_the_hole's_images_already_included_eV": 0.0}}, {"line": "Br 3d5/2", "atom": "Br2", "which_is": "Br in HfBr4, bonded to Hf, and to 3 Co of the surface", "atoms_like_it_with_itself": 2, "bond_lengths_ang": {"Hf": [2.68], "surface Co": [2.68, 2.69, 2.84]}, "height_over_the_clean_face's_outermost_heavy_atom_ang": 2.4, "binding_energy_eV": {"r²SCAN": 69.42, "RPBE": 69.45, "PBEsol": 69.41}, "shifts": [{"from": "free HfBr4's Br bonded to Hf", "eV": {"r²SCAN": -1.74, "RPBE": -1.85, "PBEsol": -1.67}, "initial-state_part_in_r²SCAN_eV": 0.83, "final-state_part_in_r²SCAN_eV": -2.57}], "in_r²SCAN": {"bader_charge_without_and_with_the_hole_e": [-0.55, -0.03], "species'_gain_of_bader_electrons_with_the_hole": 0.63, "correction_for_the_hole's_images_already_included_eV": -0.01}}, {"line": "Br 3d5/2", "atom": "Br3", "which_is": "Br in HfBr4, bonded to Hf, and to Co of the surface", "atoms_like_it_with_itself": 2, "bond_lengths_ang": {"Hf": [2.62], "surface Co": [2.63]}, "height_over_the_clean_face's_outermost_heavy_atom_ang": 2.8, "binding_energy_eV": {"r²SCAN": 68.98, "RPBE": 69.03, "PBEsol": 68.99}, "shifts": [{"from": "free HfBr4's Br bonded to Hf", "eV": {"r²SCAN": -2.18, "RPBE": -2.28, "PBEsol": -2.09}, "initial-state_part_in_r²SCAN_eV": 0.17, "final-state_part_in_r²SCAN_eV": -2.35}], "in_r²SCAN": {"bader_charge_without_and_with_the_hole_e": [-0.58, -0.01], "species'_gain_of_bader_electrons_with_the_hole": 0.64, "correction_for_the_hole's_images_already_included_eV": -0.02}}, {"line": "Co 2p3/2", "atom": "Co4", "which_is": "surface Co bonded to 9 Co, and to Br and Hf of the species", "atoms_like_it_with_itself": 2, "bond_lengths_ang": {"Co": "2.45 to 2.50", "species Br": [2.63], "species Hf": [3.15]}, "height_over_the_clean_face's_outermost_heavy_atom_ang": 0.1, "doubt": "The atom has a moment, so its measured line is split by the hole's spin, and this is only about the mean of those parts.", "binding_energy_eV": {"r²SCAN": 778.3, "RPBE": 778.12, "PBEsol": 778.18}, "shifts": [{"from": "the substrate's own line", "eV": {"r²SCAN": -0.11, "RPBE": -0.17, "PBEsol": -0.17}, "initial-state_part_in_r²SCAN_eV": -0.13, "final-state_part_in_r²SCAN_eV": 0.02}], "in_r²SCAN": {"bader_charge_without_and_with_the_hole_e": [0.07, -0.03], "moment_without_and_with_the_hole_muB": [1.84, 0.52], "correction_for_the_hole's_images_already_included_eV": 0.0}}, {"line": "Co 2p3/2", "atom": "Co5", "which_is": "surface Co bonded to 9 Co, and to Hf of the species", "atoms_like_it_with_itself": 1, "bond_lengths_ang": {"Co": "2.29 to 2.50", "species Hf": [2.29]}, "height_over_the_clean_face's_outermost_heavy_atom_ang": -0.2, "doubt": "The atom has a moment, so its measured line is split by the hole's spin, and this is only about the mean of those parts.", "binding_energy_eV": {"r²SCAN": 778.54, "RPBE": 778.4, "PBEsol": 778.43}, "shifts": [{"from": "the substrate's own line", "eV": {"r²SCAN": 0.13, "RPBE": 0.11, "PBEsol": 0.08}, "initial-state_part_in_r²SCAN_eV": -0.07, "final-state_part_in_r²SCAN_eV": 0.2}], "in_r²SCAN": {"bader_charge_without_and_with_the_hole_e": [-0.46, -0.48], "moment_without_and_with_the_hole_muB": [1.32, 0.2], "correction_for_the_hole's_images_already_included_eV": 0.0}}, {"line": "Co 2p3/2", "atom": "Co6", "which_is": "surface Co bonded to 9 Co, and to Br of the species", "atoms_like_it_with_itself": 6, "bond_lengths_ang": {"Co": "2.41 to 2.50", "species Br": [2.68]}, "height_over_the_clean_face's_outermost_heavy_atom_ang": 0.0, "doubt": "The atom has a moment, so its measured line is split by the hole's spin, and this is only about the mean of those parts.", "binding_energy_eV": {"r²SCAN": 778.24, "RPBE": 778.09, "PBEsol": 778.14}, "shifts": [{"from": "the substrate's own line", "eV": {"r²SCAN": -0.17, "RPBE": -0.21, "PBEsol": -0.21}, "initial-state_part_in_r²SCAN_eV": -0.18, "final-state_part_in_r²SCAN_eV": 0.01}], "in_r²SCAN": {"bader_charge_without_and_with_the_hole_e": [0.06, -0.05], "moment_without_and_with_the_hole_muB": [1.83, 0.51], "correction_for_the_hole's_images_already_included_eV": 0.0}}], "agreement_of_the_functionals": {"shifts_whose_sign_they_agree_on": 5, "shifts_whose_sign_they_disagree_on": 0, "other_shifts_within_0.1_eV_of_zero_in_one_or_more": 1, "their_mean_span": "0.13 eV, or 10% of the shifts' mean size"}, "clean_face's_top_atoms'_binding_energies_in_r²SCAN_eV": ["Co bonded to 9 Co, 0.0 Å deep: 778.28", "Co bonded to 12 Co, 1.9 Å deep: 778.47"], "structure": {"about": "In Å, with z along the outward normal. The atoms with lines are numbered, and the rest of the species and the slab's nearest atoms follow.", "cell_ang": [[9.853, 0.0, 0.0], [-4.927, 8.533, 0.0], [0.0, 0.0, 19.0]], "atoms": ["Hf1 0.00 0.00 0.00", "Br2 2.32 1.33 0.29", "Br3 -1.30 2.17 0.67", "Co4 -1.25 2.12 -1.96", "Co5 -0.04 -0.02 -2.29", "Co6 2.45 0.01 -2.03", "Br -2.36 -1.36 0.24", "Br 1.22 -2.22 0.67", "Co -0.01 -1.48 -4.05", "Co -1.30 0.75 -4.05", "Co 1.24 0.73 -4.05", "Co 2.41 -1.41 -3.99", "Co 3.67 0.71 -4.00", "Co 1.22 2.12 -2.04", "Co -2.49 0.00 -2.03", "Co 3.68 2.13 -2.07", "Co -1.25 -2.14 -2.03", "Co -0.03 2.82 -3.99", "Co -2.47 4.27 -2.09", "Co 3.67 -2.13 -2.11", "Co -0.02 4.25 -2.11", "Co 4.91 -0.01 -2.11", "Co -3.72 2.13 -2.10", "Co -2.48 2.85 -3.99", "Co 1.20 -2.14 -1.96", "Co -3.73 -2.15 -2.06", "Co -2.48 -1.42 -3.98", "Co 2.44 2.85 -4.00", "Co 4.90 -1.43 -4.02", "Co 6.13 0.71 -4.00", "Co 3.67 -3.56 -4.02"]}, "run_times": ["the ground state of a slab in VASP, in PBEsol and then RPBE and then r²SCAN (69 atoms): 6,947 s on 16 vCPUs (AMD EPYC).", "a core hole of a slab in VASP, in PBEsol and then RPBE and then r²SCAN, 6 runs (69 atoms): 4,373 to 8,260 s each on 16 vCPUs (AMD EPYC, Intel Xeon)."]}